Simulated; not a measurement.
{"film": "amorphous InGaZnO₄ (cooled at 3 K/ps)", "defect": "one added O", "series": "Added O atoms in amorphous InGaZnO₄ (cooled at 3 K/ps), from site to site", "method": "Plane-wave PAW DFT in our DFT code, at the one k-point (¼, ¼, ¼) and at the film's own fixed lattice. r²SCAN found the structures, with the middle of a smooth cutoff at 330 eV in the searches and then at 540 eV. HSE06, DD-PBE0 and HISS are single points at those structures, at 510 eV. DD-PBE0 has 1/ε∞ = 0.275 of exact exchange, by the film's calculated ε∞, and HISS is a double range-separated hybrid. An even number of electrons was relaxed without spin, and then tested for a lower magnetic state in r²SCAN, but in the hybrids only at a peroxide's saddles with a narrow gap. \"HSE06, relaxed\" is no single point, but has each structure converged again in HSE06. At each charge DFT relaxed starting structures about the site. Where a first round of those gave a form of the wanted sort, with an even number of electrons, a learned potential proposed more. The lowest form of that sort was taken, which needn't be the lowest in the cell. Where hops were searched, it then settled, step by step, into any lower minimum that it reaches with its charge kept, either over less than 0.2 eV or, if that minimum is no hop away, by a way no higher than its lowest hop. The film wasn't annealed about it. At −2 the added O is an oxide ion like the rest, and is taken to be the one that is left over when all O are matched to the perfect film's sites by the least movement. At 0 two O are bonded, as a peroxide. The first starts lay within about 3.5 Å of the chosen O, and were followed wherever they relaxed to. The charge −1, which has one hole within 4.2 Å of the added O, was searched from their forms. A single hole counts as trapped if two atoms have at least 0.45 of its spin in r²SCAN, by Hirshfeld's moments. r²SCAN tends to spread a hole, and to distort the film too little about it. It may find none where a hybrid would, and the hybrids' single points may bind one too weakly. That, or a missed form, would make the correlation energy U too low. So a hole was also relaxed in HSE06 directly, with the metals pushed back from one O near the defect, and the spin set there. It began from r²SCAN's lowest minimum, or from the form with no hole, and r²SCAN's starts may include its result. In \"HSE06, relaxed\", levels and comparisons between sites take the lower of the two forms, unless that hole went over 4.2 Å away. Where it's over 0.1 eV the lower, those comparisons leave out the other methods' values that involve this charge, as a film's means always do. They leave out those values in every method where HSE06's hole didn't stay at the defect, and r²SCAN's lies over 0.2 eV above one that spread or went elsewhere. A formation energy has the Fermi level at the same method's conduction edge, counts O from ½O₂ at rest, and has Kumagai and Oba's correction for a charge's images. A level (q/q′) is the Fermi level at which those charges' lowest forms tie. Unless they say otherwise, levels are counted from the same method's conduction edge in the perfect cell, with its atoms at rest, so a positive one is in the band. The valence edge is that cell's highest filled level, and a level under it means that the holes would rather be in the band. Two charges' forms may lie at different places, and what is calculated from both then includes the energy of that move. The edges are from a 2×2×2 mesh through Γ. Electrons that spread over more than a quarter of the atoms are the band's, and give no value. Atoms' charges and spins, lengths and harmonic wavenumbers are r²SCAN's, the last with all but the defect's own atoms held. A free energy adds the ideal gases, those atoms' modes and an O₂'s spin states, less the chosen O's three modes for each O of the film that those atoms include or replace, and no other change in the film's vibrations or edges. To see whether the glass itself had relaxed, each of r²SCAN's forms was undone and relaxed, which can miss a gain. A form one hop away wasn't, and may include one. It's the end of a hop that was recorded, and others may end lower. In, Ga and Zn count as bonded to O, F or N within 2.65, 2.35 and 2.5 Å, and to Cl within 0.35 more. Two anions are bonded within 2.1 Å, or 2.3 with Cl. A metal's count of O leaves out an added O₂. Its bond to O is broken or made if it passes that length by 0.15 Å on both sides. Coordinates are in Å from the middle of the defect's anions, or from the O that has most of a lone hole, as are a form's distances to the chosen site and to other forms. The film's change leaves out any atom that is added or taken out, with its bonds.", "film's_making": "The film is modelled by 8 cubic, periodic and stoichiometric cells of 168 atoms, with no surface and no hydrogen of their own. A learned potential cooled each from a melt, at 3 K/ps from 1,900 to 700 K, at no pressure. r²SCAN relaxed the cells to zero pressure, though a cube keeps a shear stress of about 1 GPa, and aged them: it put a vacancy (neutral, and +2) or a proton at each O, or a hydride beside each metal atom, relaxed, undid that and relaxed again, and kept any form that was over 0.04 eV lower with no O–O or metal–metal bond. A wider search can still find lower ones. A sputtered or ALD film isn't made so, and its structure may differ.", "known_errors": "At 30 sites of ten such defects in three compositions, r²SCAN's search was repeated with up to twice the starts and other random shakes. Of their 55 forms, 51 kept their energy within 0.05 eV. The other four differed by 0.3 to 0.5 eV (20 to 35% of r²SCAN's mean gap), two each way, so a search can miss a lower form. In cells four times as large, relaxed again in r²SCAN at the lower cutoff and with no new search, 55 formation energies moved by 0.13 eV, and 39 levels by 0.12 (root mean squares; both about 9% of that gap). Those of charged added O, of two holes and of two trapped electrons moved by up to 0.5. At the same structures, 16 r²SCAN levels differed in VASP by 0.04 eV, and 47 formation energies by 0.08 (root mean squares; 3 and 6% of that gap). From each method's conduction edge, 27 two-electron levels of added O, and of N, F or Cl in an O's place, lay on average 0.60 eV higher in r²SCAN than in the RPA with G₀W₀'s edge, and 0.42 higher in HSE06 (20 and 14% of G₀W₀'s gap). DD-PBE0's and HISS's differed from the RPA's by 2 and 4% of it (root mean squares).", "lab_check": "No energy or level of this defect in an amorphous film was compared with a measurement, so those and their trends with composition are unchecked. We found no sound measured energy of a peroxide of In, Ga or Zn. In crystals, the enthalpies of making Li₂O₂, SrO₂ and BaO₂ from their metals' oxides and O₂ were compared with measured ones, at 298 K and with r²SCAN's harmonic modes. HSE06's were too high by 0.29 eV for each added O (a root mean square; 49% of their size), which misses our bar of 0.2 eV, DD-PBE0's by 49%, HISS's by 41% and r²SCAN's by 27%. HSE06's changes between metals were off by 17% of the measured changes, within our bar of 50%. HSE06's gap of amorphous InGaZnO₄ is 21% under measured ones, and DD-PBE0's and HISS's are 8 to 9% over.", "cell": {"atoms": "In24 Ga24 Zn24 O96", "side_Å": 12.86, "film's_density_g/cm³": 5.88}, "site": "cell 1, site 100, an O that was chosen at random, apart from its cell's others, though its defect then led to a lower form of the cell", "cell's_gap_eV": {"r²SCAN": 1.51, "HSE06": 2.64, "DD-PBE0": 3.58, "HISS": 3.57, "HSE06, relaxed": 2.68}, "calculated_static_permittivity_in_the_correction": 12.8, "charges": [{"charge": "0", "starting_structures": "42", "it_is": "a peroxide ion", "bonds": ["O–O at 1.496 Å"], "its_anions": [{"atom": "O", "its_metals_(and_how_many_O_each_has)": "Ga at 1.89 Å (5 O), In at 2.19 Å (5 O)", "Bader_charge_e": -0.72}, {"atom": "O", "its_metals_(and_how_many_O_each_has)": "Zn at 1.96 Å (4 O), In at 2.25 Å (6 O), Ga at 2.33 Å (5 O)", "Bader_charge_e": -0.71}], "from_the_chosen_site_Å": 3.34, "film's_change": {"furthest_move": "O by 0.49 Å", "bonds_broken": "1 Zn–O"}, "atoms_within_3.5_Å_xyz": "O 0.08 0.53 -0.52; O -0.08 -0.53 0.52; Ga 1.85 0.72 0.12; Zn -1.57 0.04 1.66; In -0.50 -0.27 -2.48; In 0.94 -2.46 -0.06; O 2.52 -0.88 -0.35; O -0.04 -2.23 -1.91; O 2.07 1.50 1.71; O -3.03 0.99 0.86; O -1.62 -1.76 2.33; O -2.56 0.02 -2.23; O 2.65 1.89 -1.07; O 0.37 1.76 -2.96", "its_own_atoms'_wavenumbers_cm⁻¹": [859, 531, 496, 327, 232, 180], "formation_energy_eV": {"r²SCAN": 0.88, "HSE06": 1.04, "DD-PBE0": 1.01, "HISS": 0.91, "HSE06, relaxed": 1.03}, "to_add_for_a_free_energy_eV": {"against": "0.2 bar of O₂"}}, {"charge": "−1", "starting_structures": "9, of which 7 spread the hole over many atoms", "its_anions": [{"atom": "O", "its_metals_(and_how_many_O_each_has)": "Zn at 2.01 Å (4 O), Ga at 2.01 Å (5 O), In at 2.28 Å (6 O)", "Bader_charge_e": -0.88, "spin": 0.69}], "atoms_with_at_least_0.1_of_the_hole's_spin": [{"atom": "O", "its_metals_(and_how_many_O_each_has)": "Zn at 2.01 Å (4 O), Ga at 2.01 Å (5 O), In at 2.28 Å (6 O)", "Bader_charge_e": -0.88, "spin": 0.69, "is_the_defect's_own_atom": true}], "from_the_chosen_site_Å": 4.8, "film's_change": {"furthest_move": "Zn by 1.36 Å", "move_over_0.5_Å": "1 Zn", "bonds_broken": "3 Zn–O", "bonds_made": "2 Zn–O"}, "atoms_within_3.5_Å_xyz": "O 0.00 0.00 0.00; Zn 0.10 1.10 -1.68; Ga 0.75 -1.86 -0.08; In -1.27 -0.57 1.81; O 2.44 -1.14 0.17; O -0.23 -2.06 -1.74; O 0.11 -2.13 1.71; O 0.85 2.09 1.67; O -2.46 -1.44 0.09; Ga -1.96 -1.37 -1.65; O -2.17 1.23 1.50; O -1.80 0.44 -2.28; In -0.98 2.76 0.84; O 1.59 0.39 -2.63; O -0.84 2.80 -1.29; In 3.24 0.17 -1.27", "formation_energy_eV": {"r²SCAN": 0.04, "HSE06": 0.23, "DD-PBE0": -0.2, "HISS": -0.35, "HSE06, relaxed": 0.18}, "of_which_the_images'_correction_in_r²SCAN_eV": 0.1, "the_hole_as_it_relaxed_in_HSE06_directly,_with_that_method's_lengths_and_spins": {"its_anions": [{"atom": "O", "its_metals_(and_how_many_O_each_has)": "Zn at 2.04 Å (4 O), Ga at 2.05 Å (5 O), In at 2.33 Å (6 O)", "spin": 0.83}], "atoms_with_at_least_0.1_of_the_hole's_spin": [{"atom": "O", "its_metals_(and_how_many_O_each_has)": "Zn at 2.04 Å (4 O), Ga at 2.05 Å (5 O), In at 2.33 Å (6 O)", "spin": 0.83, "is_the_defect's_own_atom": true}], "from_the_chosen_site_Å": 4.81, "from_the_other_charges'_forms_Å": {"0": 5.7, "−2": 0.1}, "film's_change": {"furthest_move": "Zn by 1.29 Å", "move_over_0.5_Å": "1 Zn", "bonds_broken": "3 Zn–O", "bonds_made": "2 Zn–O"}, "formation_energy_eV": {"HSE06, relaxed": 0.17}, "notes": ["This is from a second start. From the first, which isn't counted, the hole went to an O 4.7 Å away, where it lies 0.38 eV higher."]}}, {"charge": "−2", "starting_structures": "48", "it_is": "an oxide ion", "its_anions": [{"atom": "O", "its_metals_(and_how_many_O_each_has)": "Ga at 1.89 Å (5 O), Zn at 1.92 Å (4 O), In at 2.14 Å (6 O)", "Bader_charge_e": -1.32}], "from_the_chosen_site_Å": 4.78, "film's_change": {"furthest_move": "Zn by 1.46 Å", "move_over_0.5_Å": "2 Zn", "bonds_broken": "3 Zn–O", "bonds_made": "2 Zn–O"}, "atoms_within_3.5_Å_xyz": "O 0.00 0.00 0.00; Ga 0.83 -1.69 -0.07; Zn 0.17 1.08 -1.58; In -1.19 -0.50 1.71; O -0.16 -2.06 -1.77; O 0.20 -2.09 1.74; Ga -1.85 -1.29 -1.61; O 2.59 -1.13 0.15; O -2.49 -1.41 0.08; O -1.74 0.50 -2.31; O -2.11 1.33 1.60; O 0.96 2.24 1.73; In -0.86 2.79 0.86; O 1.67 0.46 -2.61; O -0.74 2.85 -1.26", "its_own_atoms'_wavenumbers_cm⁻¹": [600, 495, 274], "formation_energy_eV": {"r²SCAN": -1.13, "HSE06": -1.33, "DD-PBE0": -2.16, "HISS": -2.34, "HSE06, relaxed": -1.4}, "of_which_the_images'_correction_in_r²SCAN_eV": 0.43, "to_add_for_a_free_energy_eV": {"against": "0.2 bar of O₂", "100 °C": 0.39}}], "between_the_charges'_forms_in_r²SCAN_Å": {"0 and −1": 5.7, "0 and −2": 5.6, "−1 and −2": 0.1}, "levels_from_the_conduction_edge_eV": {"(0/−2)": {"r²SCAN": -1.0, "HSE06": -1.18, "DD-PBE0": -1.59, "HISS": -1.62, "HSE06, relaxed": -1.21}, "(0/−1)": {"r²SCAN": -0.84, "HSE06": -0.81, "DD-PBE0": -1.21, "HISS": -1.26, "HSE06, relaxed": -0.85}, "(−1/−2)": {"r²SCAN": -1.17, "HSE06": -1.56, "DD-PBE0": -1.96, "HISS": -1.98, "HSE06, relaxed": -1.57}}, "those_levels_over_the_valence_edge_eV": {"(0/−2)": {"r²SCAN": 0.51, "HSE06": 1.46, "DD-PBE0": 1.99, "HISS": 1.94, "HSE06, relaxed": 1.47}, "(0/−1)": {"r²SCAN": 0.68, "HSE06": 1.83, "DD-PBE0": 2.37, "HISS": 2.3, "HSE06, relaxed": 1.83}, "(−1/−2)": {"r²SCAN": 0.35, "HSE06": 1.08, "DD-PBE0": 1.62, "HISS": 1.58, "HSE06, relaxed": 1.11}}, "correlation_energy_U,_the_second_electron's_level_less_the_first's_eV": {"r²SCAN": -0.33, "HSE06": -0.75, "DD-PBE0": -0.75, "HISS": -0.72, "HSE06, relaxed": -0.72}, "stablest_of_these_charges_at_the_conduction_edge,_before_any_hop": {"r²SCAN": "−2", "HSE06": "−2", "DD-PBE0": "−2", "HISS": "−2", "HSE06, relaxed": "−2"}, "those_methods_agree_on_it": true, "notes": ["Adding this defect and undoing it lowered the cell by 0.14 eV in r²SCAN, so the search began again from the lower cell, in which the chosen O may have moved, and all values are counted from that."], "note_on_the_runs": "A run of rough relaxations has up to four, with the time of all and the steps of the longest.", "run_times": ["rough r²SCAN relaxations of a search, in our DFT code, 64 runs (168 to 169 atoms): 110 to 2,103 s each on 4 vCPUs (AMD EPYC, Intel Xeon).", "relaxations with a learned potential, and not DFT, 4 runs (169 atoms): 7 to 8 s each on one shared H100.", "r²SCAN relaxation and single point, in our DFT code, 6 runs (168 to 169 atoms): 180 to 636 s each on 8 vCPUs (AMD EPYC, Intel Xeon).", "single points in HSE06, DD-PBE0, HISS, with the search for lower states, in our DFT code, 4 runs (168 to 169 atoms): 41 to 113 s each on one H100.", "HSE06 relaxation and single point, in our DFT code, 6 runs (168 to 169 atoms): 23 to 86 s each on one H100.", "r²SCAN force constants by finite differences, in our DFT code, 3 runs (168 to 169 atoms): 171 to 367 s each on 8 vCPUs (AMD EPYC, Intel Xeon).", "the molecule O₂ in each method, in our DFT code (2 atoms): 256 s on 8 vCPUs (AMD EPYC).", "rough r²SCAN relaxations of a search, in our DFT code (168 atoms): 59 s on 8 vCPUs (AMD EPYC).", "single points in r²SCAN, HSE06, DD-PBE0, HISS, with the search for lower states, in our DFT code (168 atoms): 146 s on one H100.", "single points in HSE06, with the search for lower states, in our DFT code (168 atoms): 40 s on one H100."]}